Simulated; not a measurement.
{"formula": "Ca4PbSn", "space_group": "P4/mmm", "property": "electric field gradients and quadrupole couplings", "method": {"name": "r²SCAN", "program": "dft", "known_error": "In our tests on 74 crystals, 83 quadrupole couplings of various elements lay typically 10% from the measured ones, and within 25% four times in five, though small ones can be far off."}, "notes": ["The gradients are for atoms at rest. Vzz is the tensor's principal value of largest size. A coupling is the size of eQVzz/h, for the isotope's tabulated quadrupole moment Q (Stone, IAEA, INDC(NDS)-0833, 2021).", "Spin–orbit coupling is left out, which can move the gradients at and beside Pb and Sn. In our tests it moved some heavy elements' by next to nothing, and Bi's in Bi₂Se₃ by over half.", "We haven't compared a gradient at Pb with measurement, so the known error doesn't cover it.", "The remaining notes are on the crystal's structure and ground state.", "The ground state's two gaps alone don't show whether spin–orbit coupling has inverted the bands.", "Without spin–orbit coupling, the gap in r²SCAN of a compound of Pb, Bi or Po can be far wider than the real one, as it is in PbTe and Bi₂Te₃.", "With spin–orbit coupling a gap in r²SCAN is usually too narrow, unless the bands are inverted, so it needn't be nearer the real one than the gap without."], "caution": "Some of these results are doubtful; see the notes after them.", "values": {"sites": {"Ca": {"Vzz_1e21_V_per_m2": -0.092, "asymmetry": 0.91, "Vzz_axis": "at right angles to c", "isotope": "43Ca", "quadrupole_coupling_size_MHz": 0.091, "highest_NQR_line_MHz": 0.018}, "Pb": {"Vzz_1e21_V_per_m2": 0.42, "asymmetry": 0.0}, "Sn": {"Vzz_1e21_V_per_m2": -0.147, "asymmetry": 0.0}}}, "structure": {"cell": {"a": 5.35, "c": 7.566}, "sites": [["Ca", "4i", 0, 0.5, 0.2509], ["Pb", "1a", 0, 0, 0], ["Sn", "1d", 0.5, 0.5, 0.5]], "relaxed_in": "r²SCAN", "starting_structure": "a calculated one from the Alexandria database"}, "ground_state": {"method": "r²SCAN", "program": "dft", "energy_above_hull_meV_per_atom": 14, "magnetic_order": "none"}, "notes_on_the_results": {"notes": ["Where the asymmetry is near 1, Vzz's sign and axis say little."]}, "run_times": {"this_property": ["r²SCAN single point with electric field gradients (6 atoms, 245 k-points): 11 s on 4 vCPUs (Intel Xeon)."]}}